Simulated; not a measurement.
{"formula": "CuCl2·2H2O", "space_group": "Pmna", "property": "band gap and magnetic moments under pressure", "method": {"name": "r²SCAN+rVV10, from cells of slightly less and more volume with the shape and atoms relaxed, at 0 K", "program": "dft", "known_error": "In our tests of r²SCAN on nine mostly stiff crystals without moments, the gap's dE/d ln V was on average 1.0 eV from the measured one and its dE/dP 7 meV per GPa, though a soft crystal's error per GPa can be many times that, and those tests say nothing of a magnet's slopes."}, "notes": ["Its molecules, chains or layers are only weakly bound to one another, so the modulus, and any slope per GPa, is rough.", "The remaining notes are on the crystal's structure and ground state.", "Without a U, the gap in r²SCAN+rVV10 of a compound with moments on an open d shell can be several times too narrow.", "r²SCAN+rVV10 can choose the wrong magnetic order, or give one to a crystal that really has none."], "caution": "Some of these results are doubtful; see the notes after them.", "values": {"gap_slope_with_pressure_meV_per_GPa": -72.6, "gap_slope_with_log_volume_eV": 1.61, "least_direct_gap_slope_with_log_volume_eV": 1.61, "log_moment_slope_with_log_volume": 0.12, "hydrostatic_bulk_modulus_GPa": 22.2}, "structure": {"cell": {"a": 7.978, "b": 3.699, "c": 7.24}, "sites": [["Cu", "2a", 0, 0, 0], ["O", "4e", 0.241, 0, 0], ["H", "8i", 0.1883, 0.1388, 0.4156], ["Cl", "4h", 0, 0.3888, 0.2458]], "relaxed_in": "r²SCAN+rVV10", "starting_structure": "a measured one from the Crystallography Open Database"}, "ground_state": {"method": "r²SCAN+rVV10", "program": "dft", "energy_above_hull_meV_per_atom": 0, "band_gap_eV": 1.5, "magnetic_order": "antiferromagnetic"}, "notes_on_the_results": {"notes": ["With 2% less and more volume (steps of 0.02 in ln V), and the shape and atoms relaxed, in the same magnetic order, the pressure changes by +0.48 and −0.40 GPa, which is a bulk modulus of 22.2 GPa. Each 1% of volume changes a by 0.17%, b by 0.44% and c by 0.39%.", "The r²SCAN+rVV10 gap changes by −34 meV when squeezed and by +30 meV when stretched, so dE/d ln V is 1.61 eV and dE/dP is −72.6 meV per GPa.", "The gap stays direct, so the least direct gap has nearly the same slope.", "The integral of the spin density's size, which is 0.12 μB per atom, changes by −0.24% when squeezed and by +0.23% when stretched, so d ln m/d ln V is 0.12.", "Its elastic constants didn't settle whether the structure is mechanically stable, and these results are for it with its symmetry kept."]}, "run_times": {"this_property": ["r²SCAN+rVV10 relaxation in a fixed cell, 8 runs (36 atoms, 96 k-points, spin-polarised): from 18 s (2 steps) to 59 s (3 steps) on 16 vCPUs, summing to 4.5 min.", "r²SCAN+rVV10 single point with band energies, 3 runs (36 atoms, 96 k-points, bands at 31 k-points, spin-polarised): 21 to 34 s each on 16 vCPUs (AMD EPYC), summing to 83 s.", "Together these used 94 vCPU-minutes."]}}